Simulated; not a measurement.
{"series": "CH3CH2C(O)CHCHCHCH*, on the clean faces of conductors", "what_changes": "the face", "about": "These values are gathered from the members' own records, and the series may have further members that aren't given here. A pair of members is compared in the methods that have both. The methods disagree on it if two put it in opposite orders, each by more than any stated margin, and it's otherwise too close to tell if one is within that margin. Signs are counted likewise. A percentage is null where the mean size is within the margin. Agreement between methods doesn't show that they're right.", "quantities": [{"quantity": "the energy of 7 CH4(g) + H2O(g) → CH3CH2C(O)CHCHCHCH* + 10.5 H2(g), in eV", "methods_and_checks": ["Plane-wave PAW DFT. rev-vdW-DF2 made the structures and vibrations, from starts that learned potentials proposed, and r²SCAN+rVV10, optB88-vdW and RPBE are single points on those structures. optB88-vdW is close kin to rev-vdW-DF2, so their agreement shows little, and RPBE has no dispersion, so it binds large fragments too weakly. A star marks what is adsorbed. Each fragment is alone in its cell on a clean face, where a film that grows is crowded and rough. Energies are electronic, with no zero-point energy unless they say so. Against 9 binding energies of H, O and small molecules on Ru, Rh and Ir, derived from measurements, the mean absolute error was 0.33 eV (29% of the mean size) in rev-vdW-DF2, 0.49 (43%) in r²SCAN+rVV10, 0.33 (29%) in optB88-vdW and 0.29 (25%) in RPBE. In rev-vdW-DF2, all of them were too strong. RPBE's error is mostly that of NH₃ and two alkanes, which it binds too weakly or not at all. In rev-vdW-DF2, 7 differences between them of over 0.2 eV (0.61 on average) were 25% off, and 100% had the right sign. So rev-vdW-DF2 missed our pass mark (0.2 eV and 25%, with differences under 50% off and 85% right in sign). Trends between faces are barely tested. No measured case had a halogen, a precursor or a large ligand, or was on Mo or a compound."], "members": [{"member": "Co(0001)", "rev-vdW-DF2": 5.81, "r²SCAN+rVV10": 6.74, "optB88-vdW": 5.86, "RPBE": 9.03}, {"member": "Ir(111)", "rev-vdW-DF2": 5.36, "r²SCAN+rVV10": 5.81, "optB88-vdW": 5.4, "RPBE": 8.23}, {"member": "Mo(110)", "rev-vdW-DF2": 3.84, "r²SCAN+rVV10": 4.34, "optB88-vdW": 3.89, "RPBE": 6.79}, {"member": "Ni(111)", "rev-vdW-DF2": 5.9, "r²SCAN+rVV10": 6.46, "optB88-vdW": 5.9, "RPBE": 9.02}, {"member": "Rh(111)", "rev-vdW-DF2": 5.4, "r²SCAN+rVV10": 5.86, "optB88-vdW": 5.41, "RPBE": 8.38}, {"member": "Ru(0001)", "rev-vdW-DF2": 4.79, "r²SCAN+rVV10": 5.25, "optB88-vdW": 4.91, "RPBE": 7.9}], "agreement": {"margin": 0.05, "all methods but RPBE": {"on_each_member's_sign": {"agree": 6, "disagree": 0}, "on_each_pair's_order": {"agree": 13, "disagree": 1, "too_close_to_tell": 1}}, "all methods": {"on_each_member's_sign": {"agree": 6, "disagree": 0}, "on_each_pair's_order": {"agree": 13, "disagree": 1, "too_close_to_tell": 1}}, "r²SCAN+rVV10 against rev-vdW-DF2": {"on_each_member's_sign": {"agree": 6, "disagree": 0}, "on_each_pair's_order": {"agree": 13, "disagree": 1, "too_close_to_tell": 1}, "mean_difference": 0.56, "mean_absolute_difference_as_percent_of_the_mean_size": 10.8, "mean_absolute_difference_in_changes_between_members_as_percent_of_their_mean_size": 20.4}, "optB88-vdW against rev-vdW-DF2": {"on_each_member's_sign": {"agree": 6, "disagree": 0}, "on_each_pair's_order": {"agree": 13, "disagree": 0, "too_close_to_tell": 2}, "mean_difference": 0.045, "mean_absolute_difference_as_percent_of_the_mean_size": 0.9, "mean_absolute_difference_in_changes_between_members_as_percent_of_their_mean_size": 5.4}, "RPBE against rev-vdW-DF2": {"on_each_member's_sign": {"agree": 6, "disagree": 0}, "on_each_pair's_order": {"agree": 13, "disagree": 0, "too_close_to_tell": 2}, "mean_difference": 3.04, "mean_absolute_difference_as_percent_of_the_mean_size": 58.7, "mean_absolute_difference_in_changes_between_members_as_percent_of_their_mean_size": 17.8}}}]}